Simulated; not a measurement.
{"formula": "MgPtZn4", "space_group": "F-43m", "property": "optical response and colour of a metal", "method": {"name": "r²SCAN", "program": "dft", "known_error": "In our tests on 21 metals, its reflectance near 633 nm missed the measured one by 4 percentage points in the median, but by 19 to 28 in copper, TiN and AuAl₂, and in an earlier test by 38 in VN."}, "notes": ["The spectrum is that of independent particles, without local fields or spin–orbit coupling. The free electrons' damping isn't calculated, but taken as 0.1 eV. The transitions between bands are smeared by 0.1 eV, and their lifetimes, which would smooth peaks and dips, are left out.", "A reflectance is a flat surface's at normal incidence, and the colour is that of its mirror reflection in daylight. They and ε are means over polarisations. The film is free-standing and has that mean ε, and the sunlight is AM1.5G. The sphere is far smaller than the wavelength, and a value for a range is a mean over photon energy.", "The lowest plasmon is taken as the first energy at which ε₁ rises through zero with an ε₂ under 2, or under 5 if that zero is sharp. The strongest peak of energy loss can lie far higher. Over 8 eV ε₁ often grazes zero, so the plasmon can be many eV wide, and another zero could have counted. Its energy hasn't been tested against measurement."], "values": {"unscreened_plasma_energy_of_free_electrons_eV": 2.16, "lowest_plasmon_eV": 13.74, "interband_onset_eV": 0.79, "reflectance_percent": {"450 nm": 63, "550 nm": 59, "633 nm": 56, "650 nm": 57}, "permittivity_at_633_nm": {"ε1": 18, "ε2": 32}, "interband_ε2": {"0.5 eV": 0.0, "0.75 eV": 0.5, "1 eV": 5.6, "1.25 eV": 15, "1.5 eV": 29, "2 eV": 31, "3 eV": 29, "5 eV": 7.0}, "colour_CIELAB": {"L*": 81, "a*": -1, "b*": -4, "C*": 4}, "sunlight_absorbed_by_an_opaque_piece_percent": 43, "daylight_through_a_10_nm_film_percent": 11, "absorption_of_a_small_sphere_in_water_um2_per_um3": {"400 to 700 nm": 6.6, "700 to 1350 nm": 1.4}, "mean_interband_ε2_from_800_to_2500_nm": 9.6}, "structure": {"cell": {"a": 6.993}, "sites": [["Mg", "4a", 0, 0, 0], ["Pt", "4c", 0.25, 0.25, 0.25], ["Zn", "16e", 0.6247, 0.6247, 0.6247]], "relaxed_in": "r²SCAN", "starting_structure": "a calculated one from the Alexandria database"}, "ground_state": {"method": "r²SCAN", "program": "dft", "energy_above_hull_meV_per_atom": 34, "magnetic_order": "none"}, "notes_on_the_results": {"notes": ["The mean ε₁ first rises through zero at 0.38 eV, but with an ε₂ of 7.7 that is too damped to count as a plasmon. The lowest zero that is sharp, or has little loss, is the plasmon at 13.74 eV.", "Up to 8 eV, the mean ε₂ of the transitions between bands has local peaks of 38 at 1.8 eV and 40 at 2.5 eV. It first reaches 1 at 0.79 eV. A clear window, in which it stays under 1 just above the plasmon, is looked for only where the plasmon lies under 5 eV.", "The absorption of a small sphere of it in water has no strong, clear peak between 0.5 and 5 eV, but rises to 67 μm² per μm³ by 5 eV. The sphere's plasmon needs ε₁ near −3.5 and a small ε₂."]}, "run_times": {"this_property": ["r²SCAN single point with independent-particle optics (6 atoms, 9×9×9 k-mesh, 71 bands, k·p interpolation between the k-points): 34 s on 4 vCPUs (AMD EPYC)."]}}